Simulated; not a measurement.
{"formula": "ZrTi2Ni9", "space_group": "R-3m", "property": "electron–phonon coupling and superconductivity", "method": {"name": "Harmonic phonons and their coupling to the electrons by linear response in r²SCAN, without spin–orbit coupling, and then the isotropic Eliashberg equations, with an assumed μ* of 0.13, the conventional value (arXiv:cond-mat/9604124), which we take at the phonons' root mean square energy", "program": "dft", "known_error": "In our tests on 39 superconductors it gave 0.3 to 5.5 times the measured transition temperature, and typically 1.3 times, on 20 its λ was typically 1.5 times the value inferred from experiment, and a few metals that hardly superconduct, or don't, got transitions of up to 12 K."}, "notes": ["The mesh of phonons stands for a supercell 13 Å wide. The electrons' smearing of 0.4 eV, with which the phonons were calculated, can hide a weak charge-density wave. For the sums over the Fermi surface, the phonons and their coupling were interpolated onto a much denser mesh.", "A transition temperature of zero means that none was found down to 0.1 K."], "structure": {"cell": {"a": 5.125, "c": 18.794}, "sites": [["Zr", "3a", 0, 0, 0], ["Ti", "6c", 0, 0, 0.2188], ["Ni", "9e", 0.5, 0, 0], ["Ni", "18h", 0.1587, 0.8413, 0.5545]], "relaxed_in": "r²SCAN", "starting_structure": "a calculated one from the Materials Project"}, "values": {"electron_phonon_coupling_lambda": 0.08, "lambda_by_the_element_that_moves": {"Zr": 0.01, "Ti": 0.02, "Ni": 0.06}, "three_lowest_branches_share_of_lambda_percent": 15, "most_strongly_coupled_share_of_the_zone_that_gives_half_of_lambda_percent": 28, "superconducting_temperature_K": 0.0, "superconducting_temperature_at_other_mu_star_K": {"0.10": 0, "0.16": 0}, "superconducting_temperature_anisotropic_K": 0.0, "sommerfeld_coefficient_with_phonon_enhancement_mJ_per_K2_per_mol_of_formula_units": 7.4, "states_of_both_spins_at_fermi_level_per_eV_per_atom": 0.24, "plasma_energy_eV": 2.0, "root_mean_square_fermi_speed_1e6_m_per_s": 0.27, "coupling_weighted_logarithmic_mean_phonon_energy_meV": 23, "coupling_weighted_root_mean_square_phonon_energy_meV": 27, "lambda_times_mean_square_phonon_energy_meV2": 61, "phonon_energy_below_which_half_of_lambda_lies_meV": 28, "highest_phonon_energy_meV": 38}, "ground_state": {"method": "r²SCAN", "program": "dft", "energy_above_hull_meV_per_atom": 21, "magnetic_order": "none"}, "notes_on_the_results": {"notes": ["With an eighth of the points on the mesh for the Fermi surface, λ comes out 1% higher. The full mesh's density of states is within 3% of the converged one. The phonons' own mesh wasn't refined. At q = (0, 0, 1.5) and q = (0.5, 0, 0.5) in the reciprocal axes of the cell that is given, where a distortion would double the primitive cell, the phonons are merely interpolated, so an instability there could be missed."]}, "run_times": {"this_property": ["r²SCAN single point, 2 runs (12 atoms): 6 s (108 k-points) and 28 s (675 k-points) on 4 vCPUs.", "r²SCAN relaxation (12 atoms, 320 k-points, 3 steps): 9 s on 16 vCPUs (Intel Xeon).", "r²SCAN DFPT electron–phonon coupling with its ground state, Boltzmann resistivity and Eliashberg equations (12 atoms, 128 k-points, 16-point q-mesh, 3,456-point fine k- and q-mesh): 23 min on 60 vCPUs (Intel Xeon).", "Together these used 23 vCPU-hours."]}}